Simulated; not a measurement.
{"formula": "ZrFe12", "space_group": "I4/mmm", "property": "magnetocrystalline anisotropy and orbital moments", "method": {"name": "r²SCAN with spin–orbit coupling, in the projected form, by second variation, summed by tetrahedra, without the spins' canting", "program": "dft", "known_error": "On 20 ferromagnetic metals in our tests, given their measured structures and orders, it had the measured easy direction for 16 and the anisotropy constant within a factor of two for 10, but another order can reverse its sign. r²SCAN has no unique form for spins that can tilt. On 60 random magnets with small cells, in the DFT code but with smearing, older PAW data and coarser k-meshes, the spin–orbit part in its multicollinear form, which we trust less, differed from the projected form's by a median of 21%, and had the other sign for 6."}, "notes": ["The anisotropy is for 0 K, and includes the dipolar energy. We haven't tested the orbital moments against measurements.", "An element's sites are numbered as they come in the structure.", "The remaining notes are on the crystal's structure and ground state.", "r²SCAN puts the magnetic metals Cr, Fe and Co too low in energy beside many of their compounds, so one that has been made can seem unstable, most of all where that element is among its competing phases.", "r²SCAN can give a metal moments that are too large, or that the real one lacks, and can choose the wrong order."], "values": {"anisotropy_constant_MJ_per_m3": -0.16, "anisotropy_energy_meV_per_magnetic_atom": -0.014, "easy_plane_at_right_angles_to": "c", "direction_is_clear_of_the_k_point_error": true, "field_that_turns_it_out_of_the_plane_T": 0.19, "spin_magnetisation_T": 2.1, "orbital_moments_μB": {"spins along c": {"Zr": -0.019, "Fe1": 0.036, "Fe2": 0.047, "Fe3": 0.038}, "spins along a": {"Zr": -0.023, "Fe1": 0.038, "Fe2": 0.044, "Fe3": 0.043}}}, "structure": {"cell": {"a": 8.355, "c": 4.761}, "sites": [["Zr", "2a", 0, 0, 0], ["Fe", "8f", 0.25, 0.25, 0.25], ["Fe", "8i", 0.3572, 0, 0], ["Fe", "8j", 0.2837, 0.5, 0]], "relaxed_in": "r²SCAN", "starting_structure": "a guess, made by putting other elements into a known structure and scaling its cell"}, "ground_state": {"method": "r²SCAN", "program": "dft", "energy_above_hull_meV_per_atom": 51, "magnetic_order": "ferrimagnetic"}, "notes_on_the_results": {"notes": ["Spin–orbit coupling is added to the collinear state by second variation. In r²SCAN the spin moments within atomic spheres are Zr −0.77, Fe1 2.58, Fe2 2.88, Fe3 2.78 μB. The magnetic atoms are taken to be those of Fe1, Fe2 and Fe3.", "The spins lie in the plane at right angles to c. Along c they cost 0.0139 meV per magnetic atom more, so K = −0.161 MJ/m³, to within about 0.034 from the k-points and how they are summed.", "In meV per magnetic atom, the energy along a less that along c is made of −0.0075 from spin–orbit coupling in second variation with smearing, −0.0059 from removing the smearing and −0.0005 from the dipolar fields between the atoms (without a sample's shape). Half the change in each element's spin–orbit energy is Zr −0.0010, Fe −0.0055. That splits what two elements cause together equally between them, and would add up to the first part if second order were exact. The shares leave out what removing the smearing adds, so they are at best a rough guide to which element causes the anisotropy.", "Orbital moments are means over a site's atoms, projected on orthogonalised (Löwdin) atomic orbitals, in second variation, and positive where parallel to the atom's spin.", "As a magnet it has no easy axis, and so no magnetic hardness.", "The dipolar part is summed over the spin density of the run without spin–orbit coupling. It leaves out each atom's field on itself, taking an atom to be all the points that lie nearest to it. With touching spheres as the atoms, it would be −0.0008 meV per magnetic atom, in place of −0.0005.", "In its projected form, r²SCAN sees the spin density only along the direction that is being tested, so a tilt of the spins away from that direction has no exchange field. Symmetry lets the spins cant when they lie along some of these directions. The projected form leaves out the energy of that canting, which can exceed the whole anisotropy, and reverse its sign.", "The finest k-mesh has 2,880 points. The directions' energies are summed on it by tetrahedra, which have no smearing but converge more slowly with the k-mesh. The density, the spin and orbital moments and the elements' shares have a Gaussian smearing of 0.1 eV. The PAW data and the cutoff, of 561 eV, are the defaults of the DFT code."]}, "run_times": {"this_property": ["r²SCAN single point (13 atoms, 360 k-points, spin-polarised): 51 s on 4 vCPUs (Intel Xeon).", "NumPy and SciPy, dipolar sum over the spin density: 11 s on 4 vCPUs (Intel Xeon).", "r²SCAN single point with force-theorem magnetic anisotropy, continued from the converged state (13 atoms, 360 k-points, 2,880-point k-mesh for the non-self-consistent bands, spin-polarised): 9.8 min on 4 vCPUs (Intel Xeon).", "Together these used 44 vCPU-minutes."]}}